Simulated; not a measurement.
{"formula": "TiPdPt6", "space_group": "P4/mmm", "property": "relaxed structure and formation energy", "method": {"name": "r²SCAN", "program": "our DFT code", "known_error": "On alloys and other crystals with few anions or none in our tests, it missed measured formation enthalpies by 0.05 eV per atom and volumes by 1.5% on average. Its competing phases and elements may have used one too. Put on one zero, their energies agreed within 0.13 meV per atom in nine of ten, but about one magnetic run in fifty ended in another state."}, "notes": ["A learned potential took the relaxation's first steps, and DFT finished it. No distortion of lower symmetry was looked for, except any that an order of spins or orbitals brings, so the crystal may be unstable against one.", "The values with spin–orbit coupling rest on a further run, with no atom moved. All the others leave it out. In our tests on six compounds, our DFT code and VASP differed by 0.01 eV per atom on average in the coupling's effect on the formation energy.", "The hull is built from a list of measured and predicted phases of these elements, in the same method. Most of those were relaxed by a learned potential and then loosely by DFT, which in a few left the potential's cell as it was.", "In our tests the cohesive energies of 22 transition metals missed by 0.4 eV per atom on average, and a compound carries its elements' errors in proportion.", "The states at the Fermi level are averaged over about 0.1 eV.", "A label such as Pt1 counts that element's sites, in the structure's order.", "The formation energy is relative to ω-Ti (lower in r²SCAN than its usual form), fcc Pd (ferromagnetic in r²SCAN, unlike the real metal; the moments lower that metal by about 10 meV per Pd atom) and fcc Pt.", "Our list of phases has no other structure of this formula, so none was compared."], "values": {"formation_energy_eV_per_atom": -0.52, "energy_above_hull_meV_per_atom": 1, "cohesive_energy_eV_per_atom": 5.88, "band_gap_eV": 0.0, "states_at_fermi_level_per_eV_per_atom": 0.9, "unenhanced_sommerfeld_coefficient_mJ_per_K2_per_mol_of_atoms": 2.12, "density_g_per_cm3": 18.23, "volume_Å3_per_atom": 15.09, "magnetic_order": "none", "formation_energy_with_spin_orbit_eV_per_atom": -0.502, "band_gap_with_spin_orbit_eV": 0.0, "states_at_fermi_level_with_spin_orbit_per_eV_per_atom": 0.93, "dimensions_of_bonding": 3, "is_polar": false, "nearest_neighbours_Å": {"Pt–Pt": 2.73, "Ti–Pt": 2.75, "Pd–Pt": 2.78}, "neighbours": {"Ti": "12 Pt (8 at 2.75 and 4 at 2.78 Å) [cuboctahedron]", "Pd": "12 Pt (4 at 2.78 and 8 at 2.79 Å) [cuboctahedron]", "Pt1": "8 Pt at 2.77 Å, 2 Ti at 2.78 Å and 2 Pd at 2.78 Å [cuboctahedron]", "Pt2": "8 Pt (2 at 2.73, 4 at 2.77 and 2 at 2.83 Å), 2 Ti at 2.75 Å and 2 Pd at 2.79 Å [cuboctahedron]"}, "shortest_distances_of_other_pairs_Å": {"Ti–Ti": 3.9, "Pd–Pd": 3.9, "Ti–Pd": 3.93}, "lowest_mixture_of_other_formulas": [{"formula": "TiPt8", "space_group": "I4/mmm", "share_of_atoms": 0.587, "formation_energy_eV_per_atom": -0.487, "structure_is_from": "the Materials Project"}, {"formula": "TiPd4Pt3", "space_group": "Immm", "share_of_atoms": 0.217, "formation_energy_eV_per_atom": -0.484, "structure_is_by_analogy": true}, {"formula": "Ti2PdPt9", "space_group": "P4/mmm", "share_of_atoms": 0.196, "formation_energy_eV_per_atom": -0.666, "structure_is_from": "Alexandria"}], "energy_above_that_mixture_meV_per_atom": 1}, "structure": {"cell": {"a": 5.56, "c": 3.905}, "sites": [["Ti", "1a", 0, 0, 0], ["Pd", "1c", 0.5, 0.5, 0], ["Pt", "2f", 0, 0.5, 0], ["Pt", "4k", 0.2457, 0.2457, 0.5]], "relaxed_in": "r²SCAN", "before_relaxation": {"source": "a calculated one from the Alexandria database", "space_group": "P4/mmm", "cell": {"a": 5.621, "c": 3.905}, "sites": [["Ti", "1a", 0, 0, 0], ["Pd", "1c", 0.5, 0.5, 0], ["Pt", "2f", 0, 0.5, 0], ["Pt", "4k", 0.2453, 0.2453, 0.5]]}}, "notes_on_the_results": {"notes": ["The relaxed crystal is itself among the listed phases, one from Alexandria.", "No lower state came from starting with parallel or opposed spins."]}, "run_times": {"relaxation_and_ground_state": ["The learned potential PET-MAD, first guess at the structure, which DFT may not use (8 atoms): 11 s on 4 vCPUs (Intel Xeon).", "Our DFT code, r²SCAN single point, 20 runs: from 4 s (8 atoms, 300 k-points, light settings) to 68 s (16 atoms, 150 k-points, spin-polarised, light settings) on 4 vCPUs, summing to 6.1 min.", "Our DFT code, r²SCAN relaxation (8 atoms, 300 k-points, 5 steps): 28 s on 4 vCPUs (Intel Xeon Platinum 8375C).", "Our DFT code, r²SCAN single point with band energies (8 atoms, 350 k-points, bands at 194 k-points): 12 s on 4 vCPUs (AMD EPYC 9R45).", "Our DFT code, r²SCAN single point with density of states (8 atoms, 250 k-points, 2,000-point k-mesh for the density of states): 15 s on 4 vCPUs (Intel Xeon 6975P-C).", "Our DFT code, r²SCAN+SOC single point with density of states (8 atoms, 250 k-points, 2,000-point k-mesh for the density of states): 4 s on one H100 GPU.", "Together these used 29 vCPU-minutes and 4 s of an H100."]}}